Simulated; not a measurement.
{"formula": "Sr2AgMoO6", "space_group": "P2_1/c", "property": "relaxed structure and formation energy", "method": {"name": "r²SCAN", "program": "dft", "known_error": "On oxides and halides in our tests, it missed measured formation enthalpies by 0.07 eV per atom and volumes by 1% on average. Its competing phases and elements may have used any of our builds. Put on one zero, their energies agreed within 0.13 meV per atom in nine of ten, but about one magnetic run in fifty ended in another state."}, "notes": ["A learned potential took the relaxation's first steps, and DFT finished it. No distortion of lower symmetry was looked for, except any that an order of spins or orbitals brings, so the crystal may be unstable against one.", "The hull is built from a list of measured and predicted phases of these elements, in the same method. Most of those were relaxed by a learned potential and then loosely by DFT, which in a few left the potential's cell as it was.", "In our tests the cohesive energies of 22 transition metals missed by 0.4 eV per atom on average, and a compound carries its elements' errors in proportion.", "A label such as O1 counts that element's sites, in the structure's order.", "The formation energy is relative to fcc Ag, fcc Sr (ferromagnetic in r²SCAN, unlike the real metal; the moments lower that metal by about 8 meV per Sr atom), bcc Mo and O₂ molecules.", "Our list of phases has no other structure of this formula, so none was compared.", "Its gap is called direct or indirect in the zone of the magnetic cell, which is twice as large as the crystal's primitive cell and folds its bands.", "r²SCAN can choose the wrong magnetic order, or give one to a crystal that really has none."], "caution": "Some of these results are doubtful; see the notes after them.", "structure": {"cell": {"a": 5.785, "b": 5.99, "c": 9.704, "beta": 126.38}, "sites": [["Ag", "2a", 0, 0, 0], ["Sr", "4e", 0.2399, 0.0531, 0.749], ["Mo", "2d", 0.5, 0, 0.5], ["O", "4e", 0.1905, 0.1763, 0.4604], ["O", "4e", 0.2792, 0.7359, 0.4515], ["O", "4e", 0.3463, 0.0309, 0.2606]], "relaxed_in": "r²SCAN", "before_relaxation": {"source": "a calculated one from the Alexandria database", "space_group": "P2_1/c", "cell": {"a": 5.856, "b": 6.124, "c": 9.805, "beta": 126.27}, "sites": [["Ag", "2a", 0, 0, 0], ["Sr", "4e", 0.2386, 0.0577, 0.7488], ["Mo", "2d", 0.5, 0, 0.5], ["O", "4e", 0.1857, 0.1712, 0.4587], ["O", "4e", 0.2809, 0.7341, 0.4479], ["O", "4e", 0.3522, 0.0359, 0.2607]]}}, "values": {"formation_energy_eV_per_atom": -2.238, "energy_above_hull_meV_per_atom": 90, "cohesive_energy_eV_per_atom": 5.15, "band_gap_eV": 0.22, "gap_is_direct": false, "least_direct_gap_eV": 0.29, "density_g_per_cm3": 5.83, "volume_Å3_per_atom": 13.54, "magnetic_order": "antiferromagnetic", "kind_of_order_is_decided_in_this_method": true, "net_moment_μB_per_formula_unit": 0.0, "dimensions_of_bonding": 3, "is_polar": false, "nearest_neighbours_Å": {"Mo–O": 1.91, "Ag–O": 2.11, "Sr–O": 2.49}, "neighbours": {"Ag": "6 O (2 at 2.11, 2 at 2.37 and 2 at 2.39 Å, the nearest two 180° apart) [AgO₆ octahedron, uneven bonds, angles 85 to 95°]", "Sr": "8 O at 2.49 to 2.79 Å [1 more O at 3.37 Å]", "Mo": "6 O (4 at 1.91 and 2 at 1.94 Å) [MoO₆ octahedron]", "O1": "1 Mo at 1.91 Å, 1 Ag at 2.37 Å and 3 Sr (1 at 2.49, 1 at 2.74 and 1 at 2.76 Å)", "O2": "1 Mo at 1.91 Å, 1 Ag at 2.39 Å and 3 Sr (1 at 2.53, 1 at 2.73 and 1 at 2.79 Å)", "O3": "1 Mo at 1.94 Å, 1 Ag at 2.11 Å (Mo–O–Ag 150°) and 2 Sr at 2.50 and 2.55 Å"}, "shortest_distances_of_other_pairs_Å": {"Ag–Sr": 3.31, "Sr–Mo": 3.32, "Ag–Mo": 3.91, "Sr–Sr": 3.94}, "lowest_mixture_of_other_formulas": [{"formula": "SrMoO4", "space_group": "I4_1/a", "share_of_atoms": 0.6, "formation_energy_eV_per_atom": -2.772, "structure_is_from": "the Materials Project"}, {"formula": "SrAgO2", "space_group": "P4/mmm", "share_of_atoms": 0.4, "formation_energy_eV_per_atom": -1.663, "structure_is_from": "the Materials Project"}], "energy_above_that_mixture_meV_per_atom": 90}, "notes_on_the_results": {"notes": ["In a separate calculation of its elastic constants at 0 K, a strain lowered the structure's energy, so it came out mechanically unstable. These values are for it undistorted.", "Through its 6 O, Ag shares faces with 2 Sr, edges with 4 Sr, and corners with 2 Sr and 6 Mo. Through its 8 O, Sr shares faces with 1 Ag and 1 Mo, edges with 2 Ag, 4 Sr and 2 Mo, and corners with 1 Ag, 6 Sr and 1 Mo. Through its 6 O, Mo shares faces with 2 Sr, edges with 4 Sr, and corners with 6 Ag and 2 Sr.", "Without a U, the gap in r²SCAN of a compound with moments on an open d shell can be several times too narrow."]}, "run_times": {"relaxation_and_ground_state": ["The learned potential PET-MAD, first guess at the structure, which DFT may not use (20 atoms): 18 s on 4 vCPUs (AMD EPYC).", "r²SCAN single point, 2 runs (20 atoms): 17 s (96 k-points, light settings) and 20 s (36 k-points, spin-polarised) on 4 vCPUs (AMD EPYC).", "r²SCAN single point, 16 runs (spin-polarised): from 11 s (20 atoms, 96 k-points, light settings) to 73 s (40 atoms, 180 k-points) on 16 vCPUs (AMD EPYC), summing to 6.6 min.", "r²SCAN relaxation, 2 runs (spin-polarised): 31 s (20 atoms, 150 k-points, 6 steps) and 42 s (40 atoms, 36 k-points, 7 steps) on 16 vCPUs (AMD EPYC).", "r²SCAN single point with band energies, 3 runs (40 atoms, 180 k-points, spin-polarised): from 66 s (bands at 9 k-points) to 1.9 min (bands at 95 k-points) on 16 vCPUs (AMD EPYC), summing to 4.8 min.", "Together these used 3.4 vCPU-hours."]}}